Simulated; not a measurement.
{"formula": "RbBe2ScCl8", "space_group": "R-3", "property": "Bader charges", "method": {"name": "r²SCAN+rVV10, with Bader's analysis of the density", "program": "our DFT code", "known_error": "In our tests on over 100 crystals, our DFT code's and VASP's mean charges of an element differed by 0.01 e in the median, and by about 0.3 e at most, in perchlorates, where our DFT code's match a calculation with all the electrons."}, "notes": ["Sites are numbered by element in the order of the structure's list, and are given only where an element's atoms differ by 0.05 e or more.", "A Bader charge is not an oxidation state: in a salt it's usually smaller, and in an alloy it also counts how the atoms share the space.", "Our own script averages the atoms' charges, and gives any maximum of the density on a bond between two like atoms of a non-metal or metalloid to those atoms.", "The remaining notes are on the crystal's structure and ground state.", "The gap of a halide in r²SCAN+rVV10 is typically 25 to 35% too narrow, by our tests."], "structure": {"cell": {"a": 6.022, "c": 26.455}, "sites": [["Rb", "3a", 0, 0, 0], ["Be", "6c", 0, 0, 0.2487], ["Sc", "3b", 0, 0, 0.5], ["Cl", "6c", 0, 0, 0.3216], ["Cl", "18f", 0.009, 0.3461, 0.8884]], "relaxed_in": "r²SCAN+rVV10", "starting_structure": "a calculated one from the Alexandria database"}, "values": {"mean_charges_e": {"Rb": 0.89, "Be": 1.72, "Sc": 2.04, "Cl": -0.8}, "charges_of_unlike_sites_e": {"Cl1": -0.85, "Cl2": -0.78}, "mean_basin_volumes_Å3": {"Rb": 27.8, "Be": 1.8, "Sc": 9.7, "Cl": 29.5}}, "ground_state": {"method": "r²SCAN+rVV10", "program": "our DFT code", "energy_above_hull_meV_per_atom": 31, "magnetic_order": "none"}, "run_times": {"this_property": ["Our DFT code, r²SCAN+rVV10 single point with Bader charges (12 atoms, 196 k-points): 9 s on 16 vCPUs (Intel Xeon)."]}}